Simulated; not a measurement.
{"film": "PtSi", "face": "PtSi(011)", "precursor": "Pt(acac)2", "co_reactants": ["SiCl4", "H2"], "abbreviations": {"Hacac": "acetylacetone (enol), C5H8O2", "acac": "acetylacetonate, C5H7O2"}, "about": "A calculated cycle of thermal atomic layer deposition (ALD), in growth on one face of the film itself, so it says nothing of nucleation on another material. Its values are calculated, and use a measurement only where they say so. The precursor and the process may never have been tried, and volatility wasn't calculated. * marks an adsorbed species, (g) a gas and (s) a solid. Formulas show which atoms are joined, and no multiple bonds.", "caveat": "In rev-vdW-DF2's tests of this slab with Cl, CO and an adatom, a finer k-mesh than the energies' moved an energy of adsorption by up to 0.02 eV (1.4%), and more held layers by 0.11 eV (9.7%), where the percentages are of those energies' mean size.", "series": ["Thermal ALD on PtSi(011) with SiCl4 and then H2, in which the metal's precursor changes", "Thermal ALD on PtSi(011) from Pt(acac)2, in which the co-reactant changes", "Thermal ALD from Pt(acac)2 and SiCl4 and then H2, in which the film or its face changes"], "conditions": "Pt(acac)2 at 10 Pa for 2 s, then SiCl4 at 100 Pa for 10 s, then H2 at 100 Pa for 10 s, each followed by 5 s in vacuum.", "method": {"slab": "The slab was cut from the crystal at rev-vdW-DF2's lattice (a = 5.657, b = 3.626, c = 5.967 Å), and is 8.2 Å thick, with its lowest 50% of atoms held and Si outermost. In rev-vdW-DF2 it had the lowest surface energy of 37 endings of 9 low-index faces that aren't polar, each in its smallest cell, at chemical potentials midway between those of the film's equilibria with its two neighbouring solids.", "dft": "Plane-wave PAW DFT in our DFT code. Each adsorbed fragment and each step was calculated alone on a slab about 11 to 14 Å wide. Learned potentials proposed poses and paths, and rev-vdW-DF2 gave the structures and the adsorbates' harmonic vibrations. r²SCAN+rVV10, optB88-vdW and RPBE are single points on those. optB88-vdW is close kin to rev-vdW-DF2, so their agreement shows little. RPBE has no dispersion, and can leave a molecule unbound on those structures, which acts as a false barrier to its landing, so its kinetics means little for bulky precursors.", "network": "The steps were listed by rule: the loss of each ligand, the scissions of small fragments, chosen transfers of H and of ligands, and the ways to volatile products. A step outside that list may be faster. A metal complex or silane that any of our cycles doses is taken only in the pose in which it lands, even where a step makes it on the face. Some have a form that is lower by 0.2 to about 2 eV, so such a step can be far too slow. A larger ligand breaks down only by the one or two routes that a rough search with the learned potential PET-MAD found easiest, and takes H in one order. That choice matters: for one Ru precursor, adding other cycles' carbon fragments cut the growth 7 to 600 times, and the precursor's own deposition thousands of times.", "rates": "Harmonic transition-state theory, on the adsorbates' own modes less a saddle's lowest, with those under 50 cm⁻¹ raised to that, and ideal gases with their full entropy. There's no tunnelling, and equivalent paths count once. Diffusion and a molecule's landing in its adsorbed state are assumed to have no barrier. An atom joins or leaves a solid, with no barrier, as a bare adatom. On a flat face a lone one usually lies well above the solid, so the last ligand may leave more easily at a real step or island. A metal atom can also do so with one of the face's O, as at a kink, and in a further run with one halogen. Either can give etching, which may or may not be real. Where DFT's layers of a compound film's own elements, or of Al or Zn, gather into islands, atoms also pass straight between those and the solids, which can speed etching as well as growth, though a step's values are a lone adatom's. Other atoms first have to leave theirs.", "simulation": "Our own mean-field rate equations, with 15 sites a nm² and nothing fitted to measurements, ran from the clean face for up to 100 cycles. Residues can go on building up for thousands, so even a growth that isn't marked as still changing may later fall, or stop. By-products never return, one with a metal, Si or B but no C or H leaves no faster than its vapour pressure in that functional allows (where it isn't also a reactant, and the calculated solids and 100 Pa of O2 can make it up; RPBE's is often many powers of ten above the others', and can give false etching), and the face keeps its structure. In a cycle, residues stay on top and block the face, and a solid that their chemical potentials favour is only noted. The precursor was also run by itself, on the steps that all its cycles on this face share, and once more with its metal's carbides, nitrides, oxides and phosphides free to grow and one atomic layer of the film within reach. Any carbon of its own can also become graphite, with no barrier, in a third such run, and in no other. In those three its own O, and its N except on a nitride, are crowded as its other fragments are. No other solid has a surface of its own, so the model can miss the growth of an oxide that ends a real window. The cycles ended sooner only where they repeated exactly, or were very slow to integrate. Any others are marked as still changing if their deposit varied by over 5% plus 0.005 atoms a nm² in the last 30, unless they swing. A swing's mean can depend on the time steps. The metal and each calculated compound of the film's two elements can grow, with no barrier to nucleation or to mixing, though a bare metal atom reaches a compound only through its pure solid, and one atomic layer of the earlier film can react in each cycle, or in the whole of a reactant's run by itself. Many windows rest on that depth. Pt2Si3 is left out, as it's unstable to PtSi and Si at 300 °C in all four functionals. Si or B that nothing takes up stays adsorbed, so its dose limits itself by assumption. Bare foreign adatoms that are under 1e-20 a site name no solid, unless the face also holds islands of them, or bare carbon chains. A gas whose solids weren't calculated is assumed to have another halide's vapour pressure: PtCl2 takes PtI2's. In rev-vdW-DF2 at 300 °C, 37 pairs of one metal's like chlorides, bromides and iodides, of which at least one was under 100 Pa, differed by a mean 0.8 powers of ten (6% of the free energy of vaporisation), and Mo's and Rh's fluorides by up to 4.", "crowding": "A fragment's binding weakens as in DFT's layers of it, or of one with the same two or more atoms other than H, and steeply beyond the densest, which a small cell can make too sharp for a large ligand. Any other, and NH3, is raised by the layer's spreading pressure times its van der Waals footprint, and if it's volatile by at most its binding. Any attraction in DFT's layers is left out, unless single atoms gather into islands. A gas with a calculated vapour pressure counts as volatile above 1e-4 Pa, a sharp switch that can itself start or stop the growth. Only this cycle's own layers lend their curves, so another cycle on this face may crowd the same fragment differently. A molecule that may lie on top of the layer takes almost no room, so one that evaporates slowly can pile up past a layer. A metal complex's saddle is raised as its reactants are, and any other by the mean of its two sides. There are no hydrogen bonds between unlike species, so NH3 and H2O are hindered too much. In 5678 of our rev-vdW-DF2 calculations of a fragment or a saddle in a layer of another, made after this rule was chosen, the mean rise was 0.52 eV, and 0.80 eV by this rule, whose mean error was 0.50 eV (77% of the rises' mean size). 40% of those layers were of O, CO, Cl or F, and 75% on pure metals. A full layer can jam, since a step's products need their whole size in it, which can give a false lack of growth. Growth can be very sensitive to those sizes: making one residue 7% smaller cut one cycle's a hundredfold, and giving fragments that differ only in H their own sizes, in place of one, moved some onsets by over 200 K, in several functionals alike. The model also assumes that H crowds only H, that bare metal atoms crowd only each other, that a co-reactant's own O, N, halogen, Si, B, Al or Zn species crowd only each other (but for O beside a halide or oxide precursor), and that all the rest crowd each other. In DFT's layers those groups do crowd each other. The assumption stands in for a real layer's defects and for reactions on top of it, so the groups' amounts can add up to more than a real face holds. One further run has a single group. Where a layer was calculated in two cells, and its lone fragment binds more strongly in the wider one than in the narrower, that gain is left out, as is any smaller repulsion."}, "checks_against_measurements": ["This model missed our pass mark against published processes (70% of each outcome right, and temperatures within 50 K, better than guessing their median and 75% in order). So did an earlier version, whose cases guided its changes. It ran at its own doses, on flat faces, and is fitted to no case, but wasn't built blind to any. Growth counted, self-limited or not, at any temperature that the paper tried, unless one foreign solid stayed favoured. The figures are rev-vdW-DF2's. Its new cases are too few for a pass. Of 6 processes that grew the metal, it grew it in 3, but all of those are just old cases with one more dose. In 6 that grew an oxide or a nitride, it grew no metal, but nothing else either. For 7 precursors, its temperatures of decomposition were a mean 219 K from the published ones (42% of the absolute temperature; +162 K with its sign), or 120 K (23%; +40 K) if their carbon can become graphite, against 85 K for guessing their median. Many of the published ones are only upper bounds, and one is disputed. On the old cases, which are no test of the changes, it grew the metal in 19 of the 24 that did (RPBE in 4, and rev-vdW-DF2 in 2 if every adsorbate crowds every other), and wrongly in 3 of the 11 that didn't. It was off by 78 K (16%; +58 K) in 18 lowest reported temperatures of growth, against 47 K for guessing, and by 267 K (50%; +255 K) in 8 of decomposition, or 126 K (24%; +37 K) with graphite, against 86 K. Temperatures outside 50 to 650 °C count as those ends, and without graphite 9 of the 15 precursors didn't decompose below 650 °C. Most of the processes that grew the metal burn the ligands of Ru, Rh or Ir, and none confirms the model's growth from a chloride, or of a silicide or an aluminide.", "Against the tabulated enthalpies of 26 whole reactions of 12 precursors (halides, carbonyls and RuO₄), for each molecule of precursor, the mean absolute error was 1.57 eV (47% of the mean size) in rev-vdW-DF2, 1.59 (47%) in r²SCAN+rVV10, 1.94 (57%) in optB88-vdW and 1.76 (52%) in RPBE. Every one was too far uphill in every method, so the methods' spread doesn't show this error. VASP repeated three of them in all but RPBE, and was a further 0.05 to 0.36 eV uphill (2% to 13% of the error). In rev-vdW-DF2, 93 differences between them of over 0.3 eV (5.1 on average) were 15% off, and 95% had the right sign. So rev-vdW-DF2 missed our pass mark (0.5 eV and 15%). For 3 that burn two precursors' ligands, the mean absolute error was 5.53 eV (8.9% of the mean size) in rev-vdW-DF2, 4.46 (7.1%) in r²SCAN+rVV10, 5.67 (9.1%) in optB88-vdW and 4.88 (7.8%) in RPBE. So rev-vdW-DF2 missed our pass mark (the same).", "Against 15 barriers of small molecules on Ru, Rh, Ir and NiAl, derived from measurements (three are those of functionals that match molecular beams, one of them RPBE), the mean absolute error was 0.41 eV (46% of the mean size) in rev-vdW-DF2, 0.50 (55%) in r²SCAN+rVV10, 0.35 (39%) in optB88-vdW and 0.16 (18%) in RPBE. On average rev-vdW-DF2 put the 7 from the gas 0.56 eV (77%) too low, the 5 splittings on the surface 0.29 eV (31%) too low and the 3 recombinations 0.28 eV (22%) too high. In rev-vdW-DF2, 29 differences between them of over 0.2 eV (0.87 on average) were 58% off, and 86% had the right sign. So rev-vdW-DF2 missed our pass mark (0.2 eV and 25%, with differences under 50% off and 85% right in sign). RPBE met it. Trends between faces are barely tested. No measured case had a halogen, a precursor or a large ligand, or was on Mo or a silicide.", "Against 9 binding energies of H, O and small molecules on Ru, Rh and Ir, derived from measurements, the mean absolute error was 0.33 eV (29% of the mean size) in rev-vdW-DF2, 0.49 (43%) in r²SCAN+rVV10, 0.33 (29%) in optB88-vdW and 0.29 (25%) in RPBE. In rev-vdW-DF2, all of them were too strong. RPBE's error is mostly that of NH₃ and two alkanes, which it binds too weakly or not at all. In rev-vdW-DF2, 7 differences between them of over 0.2 eV (0.61 on average) were 25% off, and 100% had the right sign. So rev-vdW-DF2 missed our pass mark (0.2 eV and 25%, with differences under 50% off and 85% right in sign). Trends between faces are barely tested. No measured case had a halogen, a precursor or a large ligand, or was on Mo or a compound."], "this_network": {"fragments": 83, "steps": {"with a saddle": 113, "with no saddle on their lowest proposed path": 4, "with an estimated top": 2, "dropped, since a fragment of theirs falls apart by itself": 2}, "layers": 17}, "how_steps_are_given": "Each functional's list is the reaction energy and the barrier (electronic, in eV), and log10 of the rate constant per second at 200, 300 and 400 °C. All are for the bare face, and count from reactants that lie apart, so crowding changes them. A rate is the constant times each reactant's coverage, and a landing's is for one site at its dose's pressure. The bonds and the prefactor are rev-vdW-DF2's, and the prefactor goes with the electronic barrier at 300 °C. The lists of fastest steps rank only scissions, chosen transfers and desorption, and not additions or most other reverse steps, which may be faster.", "cycle": {"simulation": "rev-vdW-DF2's at 375 °C", "outcome": "self-limited growth, off the film's composition", "its last cycle's balance for each Pt atom, to two figures, without traces but with side reactions, which an endless supply of gas can make huge": "Pt(acac)2(g) + 0.045 SiCl4(g) + 1.1 H2(g) → 0.019 Pt2Si(s) + 0.026 Pt3Si(s) + 0.88 Pt(s) + 1.5 CH3C(O)CHCCH2(g) + 0.44 CH2CCHCCH(g) + 0.18 HCl(g) + 2.5 H2O(g)", "route": "One closed route along that cycle's net flows, for one unit of Pt. Others run beside it, so its net reaction needn't be the balance. On balance this route takes up no SiCl4.", "net": {"reaction": "Pt(acac)2(g) + H2(g) → Pt(s) + 2 CH3C(O)CHCCH2(g) + 2 H2O(g)", "electronic energy, and free energy at 200, 300 and 400 °C with each gas at 1 bar, in eV": {"rev-vdW-DF2": [2.29, 0.2, -0.22, -0.63], "r²SCAN+rVV10": [2.49, 0.39, -0.03, -0.44], "optB88-vdW": [2.39, 0.29, -0.13, -0.54], "RPBE": [1.75, -0.34, -0.76, -1.17]}, "agreement": "The functionals agree on the sign at 300 °C, where they differ by up to 0.73 eV, or 256% of its mean size.", "by_other_methods": {"about": "Enthalpy at 298 K, partly from measurement. The gases and the solid's free atoms are in each method, in Gaussians, with rev-vdW-DF2's vibrations. The atoms condense by their elements' measured enthalpies of sublimation (CRC Handbook, 2000), and a compound forms from its elements in rev-vdW-DF2. It has no spin–orbit coupling, whose lowering of a heavy atom would put deposition further downhill. No rate or simulation uses it. Against the tabulated enthalpies of 12 reductions of gaseous halides and oxides by H₂, the mean absolute error was 0.46 eV (20% of the mean size) in ωB97M-V, 0.55 (23%) in ωB97M(2) and 0.35 (15%) in CCSD(T). So ωB97M-V missed our pass mark (0.5 eV and 15%). On the 26 reactions by which the slabs' methods were checked, the mean absolute error was 0.72 eV (21% of the mean size) in ωB97M-V, 0.85 (25%) in ωB97M(2) and 0.32 (9.4%) in CCSD(T). On the 3 that burn ligands, the mean absolute error was 1.68 eV (2.7% of the mean size) in ωB97M-V, 1.68 (2.7%) in ωB97M(2) and 0.32 (2.1%) in CCSD(T) (on the 1 that gave a value). No scored case had Rh or Ir.", "enthalpy_at_25_°C_eV": {"CCSD(T)": 1.67, "ωB97M-V": 1.5, "ωB97M(2)": 2.03}}}, "doses": [{"dose": "Pt(acac)2", "sum": "Pt(acac)2(g) → Pt(s) + 2 CH2C(O)CHC(CH2)O* + 2 H2(g)", "steps": [{"step": "Pt(acac)2(g) → Pt(acac)2*", "rev-vdW-DF2": [-2.11, 0.0, 3.6, 3.6, 3.5], "r²SCAN+rVV10": [-2.62, 0.0, 3.6, 3.6, 3.5], "optB88-vdW": [-2.31, 0.0, 3.6, 3.6, 3.5], "RPBE": [-0.41, 0.0, 2.7, 2.1, 1.7]}, {"step": "Pt(acac)2* → Pt(acac)* + acac*", "note": "Its top is the highest of several saddles.", "rev-vdW-DF2": [-3.31, 0.2, 9.6, 9.9, 10.1], "r²SCAN+rVV10": [-3.7, 0.18, 9.8, 10.1, 10.3], "optB88-vdW": [-3.17, 0.3, 8.6, 9.1, 9.4], "RPBE": [-2.72, 0.82, 3.0, 4.5, 5.5], "bonds_at_the_saddle": "Pt–O 2.01 Å", "log10_prefactor": 11.7}, {"step": "Pt(acac)* → Pt* + acac*", "rev-vdW-DF2": [0.43, 0.53, 7.5, 8.5, 9.2], "r²SCAN+rVV10": [0.45, 0.6, 6.8, 7.9, 8.7], "optB88-vdW": [0.39, 0.48, 8.0, 8.9, 9.6], "RPBE": [0.25, 0.52, 7.6, 8.6, 9.3], "bonds_at_the_saddle": "Pt–C 2.99 Å", "log10_prefactor": 13.2}, {"step": "acac* → CH3C(O)CHC(CH2)O* + H*", "times": "2", "rev-vdW-DF2": [-0.62, 0.39, 8.8, 9.3, 9.7], "r²SCAN+rVV10": [-0.81, 0.37, 9.1, 9.5, 9.9], "optB88-vdW": [-0.57, 0.42, 8.5, 9.1, 9.5], "RPBE": [-0.26, 0.7, 5.5, 6.6, 7.4], "bonds_at_the_saddle": "C–H 1.44 Å", "log10_prefactor": 12.8}, {"step": "CH3C(O)CHC(CH2)O* → CH2C(O)CHC(CH2)O* + H*", "times": "2", "rev-vdW-DF2": [-0.31, 0.65, 6.3, 7.3, 8.0], "r²SCAN+rVV10": [-0.47, 0.66, 6.2, 7.3, 8.0], "optB88-vdW": [-0.3, 0.67, 6.1, 7.2, 7.9], "RPBE": [-0.14, 0.8, 4.7, 6.0, 6.9], "bonds_at_the_saddle": "C–H 1.91 Å", "log10_prefactor": 13.0}, {"step": "2 H* → H2*", "times": "2", "rev-vdW-DF2": [1.66, -3.5, -0.6, 1.4], "r²SCAN+rVV10": [1.59, 1.9, -6.1, -2.7, -0.3], "optB88-vdW": [1.2, 1.7, -4.0, -1.0, 1.1], "RPBE": [1.2, 1.7, -3.9, -0.9, 1.2], "bonds_at_the_saddle": "H–H 0.98 Å", "log10_prefactor": 14.0}, {"step": "H2* → H2(g)", "times": "2", "rev-vdW-DF2": [0.05, 0.05, 11.8, 11.7, 11.6], "r²SCAN+rVV10": [0.05, 0.05, 11.8, 11.8, 11.7], "optB88-vdW": [0.07, 0.07, 11.6, 11.5, 11.5], "RPBE": [-0.01, 0.0, 12.4, 12.3, 12.1], "log10_prefactor": 12.2}, {"step": "Pt* → Pt(s)", "reaction_energy_eV": {"rev-vdW-DF2": -0.51, "r²SCAN+rVV10": -0.51, "optB88-vdW": -0.49, "RPBE": -0.42}}]}, {"dose": "H2", "sum": "2 CH2C(O)CHC(CH2)O* + 3 H2(g) → 2 CH3C(O)CHCCH2(g) + 2 H2O(g)", "steps": [{"step": "H2(g) → H2*", "times": "3", "rev-vdW-DF2": [-0.05, 0.0, 5.8, 5.7, 5.7], "r²SCAN+rVV10": [-0.05, 0.0, 5.8, 5.7, 5.7], "optB88-vdW": [-0.07, 0.0, 5.8, 5.7, 5.7], "RPBE": [0.01, 0.01, 5.8, 5.7, 5.7]}, {"step": "H2* → 2 H*", "times": "3", "rev-vdW-DF2": [0.43, 6.1, 6.7, 7.1], "r²SCAN+rVV10": [-1.59, 0.31, 7.4, 7.8, 8.0], "optB88-vdW": [-1.2, 0.5, 5.3, 6.1, 6.6], "RPBE": [-1.2, 0.5, 5.4, 6.1, 6.6], "bonds_at_the_saddle": "H–H 0.98 Å", "log10_prefactor": 10.5}, {"step": "CH2C(O)CHC(CH2)O* + H* → CH3C(O)CHC(CH2)O*", "times": "2", "rev-vdW-DF2": [0.31, 0.96, 3.0, 4.7, 5.9], "r²SCAN+rVV10": [0.47, 1.13, 1.2, 3.3, 4.7], "optB88-vdW": [0.3, 0.97, 2.9, 4.6, 5.9], "RPBE": [0.14, 0.94, 3.2, 4.9, 6.1], "bonds_at_the_saddle": "C–H 1.91 Å", "log10_prefactor": 13.2}, {"step": "CH3C(O)CHC(CH2)O* → CH3C(O)CHCCH2* + O*", "times": "2", "rev-vdW-DF2": [0.16, 1.34, -0.2, 2.3, 4.0], "r²SCAN+rVV10": [0.13, 1.38, -0.6, 2.0, 3.7], "optB88-vdW": [0.03, 1.33, 0.0, 2.5, 4.2], "RPBE": [-0.22, 1.09, 2.5, 4.5, 5.9], "bonds_at_the_saddle": "C–O 2.31 Å", "log10_prefactor": 14.1}, {"step": "CH3C(O)CHCCH2* → CH3C(O)CHCCH2(g)", "times": "2", "rev-vdW-DF2": [3.31, 3.31, -14.2, -8.3, -4.1], "r²SCAN+rVV10": [3.77, 3.77, -19.2, -12.4, -7.6], "optB88-vdW": [3.33, 3.33, -14.5, -8.5, -4.3], "RPBE": [2.27, 2.27, -3.2, 0.8, 3.6], "log10_prefactor": 20.8}, {"step": "H* + O* → OH*", "times": "2", "rev-vdW-DF2": [-0.42, 1.13, 1.7, 3.7, 5.2], "r²SCAN+rVV10": [-0.37, 1.33, -0.3, 2.0, 3.7], "optB88-vdW": [-0.32, 1.24, 0.6, 2.8, 4.4], "RPBE": [-0.47, 1.14, 1.7, 3.7, 5.1], "bonds_at_the_saddle": "O–H 1.67 Å", "log10_prefactor": 13.7}, {"step": "OH* + H* → H2O*", "times": "2", "rev-vdW-DF2": [1.58, 1.87, -7.1, -3.7, -1.3], "r²SCAN+rVV10": [1.81, 2.12, -9.7, -5.8, -3.1], "optB88-vdW": [1.65, 1.97, -8.1, -4.5, -2.0], "RPBE": [1.65, 2.0, -8.4, -4.8, -2.2], "bonds_at_the_saddle": "O–H 1.25 Å", "log10_prefactor": 12.8}, {"step": "H2O* → H2O(g)", "times": "2", "rev-vdW-DF2": [0.53, 0.53, 10.4, 11.2, 11.7], "r²SCAN+rVV10": [0.71, 0.71, 8.5, 9.7, 10.4], "optB88-vdW": [0.5, 0.5, 10.7, 11.5, 12.0], "RPBE": [0.16, 0.16, 13.0, 13.1, 13.1], "log10_prefactor": 15.9}]}]}, "competing_reactions": {"fastest_steps_of_each_reactant_and_ligand": {"Pt(acac)2*": [{"step": "Pt(acac)2* → Pt(acac)* + acac*", "values": "as above"}, {"step": "Pt(acac)2* → Pt(CH3C(O)CHC(CH2)O)(acac)* + H*", "rev-vdW-DF2": [-2.68, 0.94, 2.6, 4.0, 5.0], "r²SCAN+rVV10": [-3.15, 0.92, 2.8, 4.2, 5.2], "optB88-vdW": [-2.63, 1.07, 1.3, 2.9, 4.1], "RPBE": [-2.43, 1.63, -4.7, -2.0, -0.1], "bonds_at_the_saddle": "C–H 1.59 Å", "log10_prefactor": 12.3}, {"step": "Pt(acac)2* + H* → Pt(acac)* + Hacac*", "note": "Its top is the highest of several saddles.", "rev-vdW-DF2": [-2.72, -1.0, 1.2, 2.7], "r²SCAN+rVV10": [-2.95, 1.38, -2.6, -0.2, 1.6], "optB88-vdW": [-2.54, 1.33, -2.1, 0.3, 1.9], "RPBE": [-2.01, 1.97, -8.9, -5.3, -2.8], "bonds_at_the_saddle": "Pt–O 2.03 Å, O–H 2.60 Å", "log10_prefactor": 12.0}, {"step": "Pt(acac)2* → Pt(acac)2(g)", "rev-vdW-DF2": [2.11, 2.11, -4.2, -0.4, 2.3], "r²SCAN+rVV10": [2.62, 2.62, -9.6, -4.8, -1.5], "optB88-vdW": [2.31, 2.31, -6.3, -2.1, 0.8], "RPBE": [0.41, 0.41, 13.0, 13.1, 13.1], "log10_prefactor": 18.2}], "SiCl4*": [{"step": "SiCl4* → SiCl4(g)", "rev-vdW-DF2": [0.39, 0.39, 12.2, 12.7, 13.0], "r²SCAN+rVV10": [0.44, 0.44, 11.6, 12.2, 12.6], "optB88-vdW": [0.51, 0.51, 10.9, 11.6, 12.1], "RPBE": [-0.24, 0.0, 13.0, 13.1, 13.1], "log10_prefactor": 16.1}, {"step": "SiCl4* → SiCl3* + Cl*", "rev-vdW-DF2": [-1.49, 0.52, 6.9, 7.8, 8.5], "r²SCAN+rVV10": [-1.73, 0.56, 6.5, 7.5, 8.2], "optB88-vdW": [-1.45, 0.54, 6.6, 7.6, 8.3], "RPBE": [-1.35, 0.79, 4.0, 5.5, 6.5], "bonds_at_the_saddle": "Si–Cl 2.13 Å", "log10_prefactor": 12.4}], "H2*": [{"step": "H2* → H2(g)", "values": "as above"}, {"step": "H2* → 2 H*", "values": "as above"}], "acac*": [{"step": "acac* → CH3C(O)CHC(CH2)O* + H*", "values": "as above"}]}, "the_precursor_alone": {"about": "One dose and purge of the precursor on the clean face at 400 °C, in rev-vdW-DF2's simulation.", "gases_given_off_less_taken_up_per_nm2": {"H2(g)": 3.3, "Pt(acac)2(g)": -1.7, "CH3C(O)CHCCH2(g)": 1.4, "CH2CCHCCH(g)": 0.72, "CH2CHCHCCH2(g)": 0.052, "H2O(g)": 0.0069}, "left_on_each_nm2": {"O*": 3.7, "CH2C(O)CHC(CH2)O*": 0.83, "CHCCHCCH*": 0.4, "H*": 0.21, "OH*": 0.21, "CH2CCHCCH*": 0.079}, "one_of_its_routes": "5 PtSi(s) + Pt(acac)2(g) → Pt6Si5(s) + 2 CH3C(O)CHCCH2(g) + H2(g) + 2 O*", "steps": [{"step": "Pt(acac)2(g) → Pt(acac)2*", "values": "as above"}, {"step": "Pt(acac)2* → Pt(acac)* + acac*", "values": "as above"}, {"step": "Pt(acac)* → Pt* + acac*", "values": "as above"}, {"step": "acac* → CH3C(O)CHC(CH2)O* + H*", "times": "2", "values": "as above"}, {"step": "CH3C(O)CHC(CH2)O* → CH3C(O)CHCCH2* + O*", "times": "2", "values": "as above"}, {"step": "CH3C(O)CHCCH2* → CH3C(O)CHCCH2(g)", "times": "2", "values": "as above"}, {"step": "2 H* → H2*", "values": "as above"}, {"step": "H2* → H2(g)", "values": "as above"}, {"step": "Pt* → Pt(s)", "values": "as above"}, {"step": "6 PtSi(s) → Pt6Si5(s) + Si*", "reaction_energy_eV": {"rev-vdW-DF2": 0.8, "r²SCAN+rVV10": 0.7, "optB88-vdW": 0.73, "RPBE": 0.7}}, {"step": "Pt(s) + Si* → PtSi(s)", "reaction_energy_eV": {"rev-vdW-DF2": -1.54, "r²SCAN+rVV10": -1.6, "optB88-vdW": -1.52, "RPBE": -1.53}}]}, "by_thermodynamics": {"about": "Each reactant's most favourable overall reaction by itself or with the film, whatever its rate, among the calculated solids and this network's gases, by rev-vdW-DF2's free energy at 300 °C.", "Pt(acac)2": {"reaction": "5 PtSi(s) + Pt(acac)2(g) → 3 Pt2Si(s) + 2 SiO2(s) + 13/2 C(s) + 7/2 CH4(g)", "electronic energy, and free energy at 200, 300 and 400 °C with each gas at 1 bar, in eV": {"rev-vdW-DF2": [-13.15, -14.18, -14.36, -14.52], "r²SCAN+rVV10": [-14.5, -15.54, -15.71, -15.87], "optB88-vdW": [-13.81, -14.85, -15.02, -15.18], "RPBE": [-11.57, -12.6, -12.78, -12.94]}, "agreement": "The functionals agree on the sign at 300 °C, where they differ by up to 2.93 eV, or 20% of its mean size."}, "SiCl4": "none", "H2": "none"}, "decomposition_in_the_gas": {"method": "Single points in Gaussian bases in our DFT code, on PBE0-D3(BJ) structures, for the single steps that a search with the learned potential OrbMol-v2 found likeliest. Saddles have transition-state theory's rates, and bonds that break without one a ceiling, from rejoining at every collision. The rates are for 10 Pa of the vapour in 100 Pa of N2, and are forward ones alone, so less is lost where the products rejoin. Surfaces, chains and routes of several steps aren't counted, and can be far faster. Against 5 measured rates of silanes' and aluminium alkyls' eliminations at high pressure, the rates were off by a mean factor of 18.1 in ωB97M-V, 19.8 in PBE0-D3(BJ) and 86.0 in r²SCAN-D4. As free-energy barriers, in ωB97M-V, 8 differences between them of over 0.2 eV (0.68 on average) were 29% off, and 100% had the right sign. So ωB97M-V missed our pass mark (tenfold, with differences under 50% off and 85% right in sign). No transition metal's rate was checked, nor the slowing at low pressure. These rates aren't in the simulation.", "Pt(acac)2": {"fastest_at_400_°C": "Pt(acac)2 → Pt(acac)(CH3) + CH3C(O)CHCO", "log10 of a ceiling on the calculated channels' forward rate per second at 200, 300 and 400 °C": {"ωB97M-V": [-11.1, -5.2, -1.1], "PBE0-D3(BJ)": [-12.0, -6.0, -1.7], "r²SCAN-D4": [-11.6, -5.7, -1.6], "ωB97M(2)": [-12.4, -6.3, -2.0], "CCSD(T)": [-11.7, -5.7, -1.5]}}, "SiCl4": {"fastest_at_400_°C": "SiCl4 → SiCl3 + Cl", "log10 of a ceiling on the calculated channels' forward rate per second at 200, 300 and 400 °C": {"ωB97M-V": [-33.7, -25.2, -19.3], "PBE0-D3(BJ)": [-31.8, -23.6, -18.0], "r²SCAN-D4": [-31.6, -23.5, -17.9], "ωB97M(2)": [-33.3, -24.9, -19.1], "CCSD(T)": [-32.7, -24.4, -18.6]}}, "H2": {"fastest_at_400_°C": "H2 → 2 H", "log10 of a ceiling on the calculated channels' forward rate per second at 200, 300 and 400 °C": {"ωB97M-V": [-39.8, -31.6, -25.8], "PBE0-D3(BJ)": [-38.0, -30.1, -24.5], "r²SCAN-D4": [-39.4, -31.3, -25.6], "ωB97M(2)": [-39.8, -31.6, -25.8], "CCSD(T)": [-40.2, -31.9, -26.1]}}}}, "simulated_growth": {"about": "Simulated every 25 °C. Growth is the metal's atoms a nm² in the last cycle, and counts from 0.15. It's unlimited, as in chemical vapour deposition, if it's over 30 or if a dose of the precursor by itself still deposits over a quarter as much after 200 to 1,900 s of it, on the shared steps, which lack any traps or routes that this cycle's add. That deposit may then still be changing, by tenfold or more. What one reactant deposits otherwise is named at about that share, and etching is a net loss of the metal. Such rates assume an endless supply of gas. Self-limited growth needn't be saturated, since the cycle may clear the residues that stop a reactant by itself. A window is where growth is self-limited, the metal's share of the deposit is within 9 at.% of the film's, the precursor doesn't go on depositing with its residues, and no foreign solid is named. One is named only if it's favoured at the end of every dose (in unlimited growth, of the precursor's), among the elements and the incomplete set of compounds, nearly all binary, that were calculated. The face also has to hold over one atom a nm² of each of its foreign elements, even if only in whole ligands, so a solid may be favoured within a window too. Of several, the one that gains most for each of its atoms is named, though another may be more stable. All four functionals put every checked deposition from a halide, a carbonyl or RuO4 too far uphill, by about half of its enthalpy's mean size, so a lack of growth, or etching, may be false even where they agree.", "doubt": "The precursor's carbon has no sink in the model's main runs, so any that stays shuts the face, and limits the growth by assumption. A lack of deposition by the precursor alone, or a window's upper end, is therefore no sign that it's stable. In the other limit, if its carbon can also become graphite with no barrier, which may be too easy, the precursor alone still stops up to 650 °C in rev-vdW-DF2. Other residues, or fragments that don't reach bare C, can still shut the face, so that is no sign of stability either. At 300 °C in rev-vdW-DF2, where no growth is given, Pt starts to deposit within 200 more cycles, though perhaps not as the pure film. A functional was run so long at one temperature at most, so growth may start late at others too. Near or below the simulated amounts of Pt* and O*, DFT's layers rebuild the face or react, so their saturation is unsure, and a real face may go on reacting.", "rev-vdW-DF2": {"outcomes": {"50 to 300 °C": "no growth of PtSi, with solid SiO2 favoured", "325 to 350 °C": "self-limited growth, off the film's composition, with solid SiO2 favoured", "375 to 650 °C": "self-limited growth, off the film's composition"}, "°C": [100, 150, 200, 250, 300, 350, 400], "Pt in a cycle": [0, 0, 0, 0.031, 0.005, 0.45, 0.69], "Si in a cycle": [0, 0, 0, 0, 0, 0.0083, 0.071], "Pt from the precursor alone, with no sink for its carbon": [0, 0, 0, 0, 0, 0, 0], "Pt from the precursor alone, if its residues can form solids, and its carbon graphite, with no barrier": [0, 0, 0, 0, 0, 0, 0], "still_changing_in_the_last_cycle": "275 °C", "earlier_cycles_that_did_grow_where_the_last_doesn't,_if_ten_or_more": {"300 °C": 33}, "C left in broken ligands by its first dose": [14, 14, 13, 13, 13, 11, 6.7], "at_300_°C_where_the_cycles_give_no_growth": {"left_on_each_nm2": {"Pt*": 11, "Cl*": 5.1, "O*": 2.9, "OH*": 2.8}, "Pt in a cycle, as the mean of the last 20 of 200 more": 0.17, "most_limiting_step": "None was confirmed. Making OH* + H* → H2O* ten times faster both ways raises the growth a few cycles later from 0.0062 to 0.25, the most of 30 tried that pile up no residue, but that gain fades. Over the last 20 of 200 more cycles the mean growth is 0.23 with that haste, and 0.17 without. No other step was followed so long."}}, "r²SCAN+rVV10": {"outcomes": {"50 to 325 °C": "no growth of PtSi, with solid SiO2 favoured", "350 to 400 °C": "self-limited growth, off the film's composition, with solid SiO2 favoured", "425 to 650 °C": "self-limited growth, off the film's composition"}, "°C": [100, 150, 200, 250, 300, 350, 400], "Pt in a cycle": [0, 0, 0, 0.011, 0.019, 0.18, 0.61], "Si in a cycle": [0, 0, 0, 0, 0, 0, 0], "Pt from the precursor alone, with no sink for its carbon": [0, 0, 0, 0, 0, 0, 0], "Pt from the precursor alone, if its residues can form solids, and its carbon graphite, with no barrier": [0, 0, 0, 0, 0, 0, 0], "still_changing_in_the_last_cycle": "350 and 600 °C", "earlier_cycles_that_did_grow_where_the_last_doesn't,_if_ten_or_more": {"325 °C": 16}, "C left in broken ligands by its first dose": [19, 17, 16, 15, 14, 14, 11], "at_325_°C_where_the_cycles_give_no_growth": {"left_on_each_nm2": {"O*": 8.9, "Cl*": 5.1, "H*": 5.0, "Pt*": 3.0}, "most_limiting_step": "None was confirmed. Making Cl* + H* → HCl* ten times faster both ways raises the growth a few cycles later from 0.00038 to 0.0016, the most of 15 tried that pile up no residue, but that gain fades. Over the last 20 of 200 more cycles the mean growth is 0.062 with that haste, and 0.062 without. No other step was followed so long."}}, "optB88-vdW": {"outcomes": {"50 to 425 °C": "no growth of PtSi, with solid SiO2 favoured", "450 to 550 °C": "self-limited growth, with solid SiO2 favoured", "575 to 625 °C": "self-limited growth, off the film's composition, with solid SiO2 favoured", "650 °C": "self-limited growth, off the film's composition"}, "°C": [100, 150, 200, 250, 300, 350, 400], "Pt in a cycle": [0, 0, 0, 0.0052, 0, 0.013, 0.068], "Si in a cycle": [0, 0, 0, 0, 0, 0.0055, 0.031], "Pt from the precursor alone, with no sink for its carbon": [0, 0, 0, 0, 0, 0, 0], "Pt from the precursor alone, if its residues can form solids, and its carbon graphite, with no barrier": [0, 0, 0, 0, 0, 0, 0], "still_changing_in_the_last_cycle": "275 °C", "C left in broken ligands by its first dose": [19, 17, 16, 14, 13, 10, 5.0], "at_400_°C_where_the_cycles_give_no_growth": {"left_on_each_nm2": {"O*": 7.7, "Cl*": 4.9, "H*": 0.12}, "most_limiting_step": "None was confirmed. Making Pt(acac)2* → Pt(acac)* + acac* ten times faster both ways raises the growth a few cycles later from 0.068 to 0.11, the most of 17 tried that pile up no residue, but that gain fades. Over the last 20 of 200 more cycles the mean growth is 0.066 with that haste, and 0.068 without. No other step was followed so long."}}, "RPBE": {"outcomes": {"50 to 650 °C": "no growth of PtSi"}, "°C": [100, 150, 200, 250, 300, 350, 400], "Pt in a cycle": [0, 0, 0, 0, 0, 0, 0], "Si in a cycle": [0, 0, 0, 0, 0, 0, 0], "Pt from the precursor alone, with no sink for its carbon": [0, 0, 0, 0, 0, 0, 0], "Pt from the precursor alone, if its residues can form solids, and its carbon graphite, with no barrier": [0, 0, 0, 0, 0, 0, 0], "C left in broken ligands by its first dose": [0, 0, 0, 0, 0, 0, 0], "at_400_°C_where_the_cycles_give_no_growth": {"left_on_each_nm2": {"Si*": 0.11, "H*": 0.1}, "most_limiting_step": "Pt(acac)2* → Pt(acac)* + acac*, in the dose and purge of Pt(acac)2. Its barrier on the bare face is 0.82 eV. Made ten times faster both ways, it raises the growth a few cycles later from 3.1e-05 to 0.00031, the most of 21 tried that pile up no residue. Over the last 20 of 200 more cycles the mean growth is 0.0003 with that haste, and 3.1e-05 without."}}, "rev-vdW-DF2, if every adsorbate crowds every other": {"50 to 400 °C": "no growth of PtSi, with solid SiO2 favoured", "425 to 525 °C": "self-limited growth, off the film's composition, with solid SiO2 favoured", "550 to 650 °C": "self-limited growth, off the film's composition"}, "rev-vdW-DF2, if a metal atom can join or leave the film with one halogen, as at a kink": {"50 to 300 °C": "no growth of PtSi, with solid SiO2 favoured", "325 to 350 °C": "self-limited growth, off the film's composition, with solid SiO2 favoured", "375 to 650 °C": "self-limited growth, off the film's composition"}}, "one_simulated_cycle": {"about": "Cycle 100 of rev-vdW-DF2's simulation at 375 °C, on each nm². Only the largest amounts are given.", "doses": [{"dose": "Pt(acac)2", "gases_given_off_less_taken_up": {"H2(g)": 1.7, "Pt(acac)2(g)": -0.53, "CH3C(O)CHCCH2(g)": 0.24, "CH2CCHCCH(g)": 0.046, "H2O(g)": 0.013}, "left_after_its_purge": {"Pt*": 13, "O*": 5.0, "Cl*": 5.0, "CH2C(O)CHC(CH2)O*": 0.76, "H*": 0.16, "OH*": 0.15}, "change_in_solids": {"Pt(s)": 0.53}}, {"dose": "SiCl4", "gases_given_off_less_taken_up": {"H2(g)": 0.15, "CH2CCHCCH(g)": 0.064, "SiCl4(g)": -0.024, "CH3C(O)CHCCH2(g)": 0.019, "HCl(g)": 0.0056}, "left_after_its_purge": {"Pt*": 13, "O*": 5.4, "Cl*": 5.1, "CH2C(O)CHC(CH2)O*": 0.59, "OH*": 0.12, "CHCCHCCH*": 0.11}, "change_in_solids": {"Pt(s)": -0.046, "Pt2Si(s)": 0.026}}, {"dose": "H2", "gases_given_off_less_taken_up": {"H2(g)": -2.4, "H2O(g)": 1.3, "CH3C(O)CHCCH2(g)": 0.55, "CH2CCHCCH(g)": 0.12, "HCl(g)": 0.088, "CH2CHCHCCH2(g)": 0.013}, "left_after_its_purge": {"Pt*": 13, "Cl*": 5.0, "O*": 3.5, "OH*": 1.4, "H*": 0.39}, "change_in_solids": {}}]}, "simulated_window_up_to_400_°C": {"rev-vdW-DF2": "none", "r²SCAN+rVV10": "none", "optB88-vdW": "none", "RPBE": "none", "agreement": "No functional has one.", "rev-vdW-DF2, if every adsorbate crowds every other": "none", "rev-vdW-DF2, if a metal atom can join or leave the film with one halogen, as at a kink": "none", "self-limited growth, without the window's other conditions": {"rev-vdW-DF2": "325 to 400 °C", "r²SCAN+rVV10": "350 to 400 °C", "optB88-vdW": "none", "RPBE": "none"}}}